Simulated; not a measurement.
{"film": "amorphous In–Ga–Mg oxide (In:Ga:Mg = 1:1:1)", "defect": "an oxygen vacancy", "series": "Oxygen vacancies in amorphous In–Ga–Mg oxide (In:Ga:Mg = 1:1:1), from site to site", "method": "Plane-wave PAW DFT in our DFT code, at the one k-point (¼, ¼, ¼) and at the film's own fixed lattice. r²SCAN found the structures, with the middle of a smooth cutoff at 330 eV in the searches and then at 540 eV. HSE06, DD-PBE0 and HISS are single points at those structures, at 510 eV. DD-PBE0 has 1/ε∞ = 0.3 of exact exchange, by the film's calculated ε∞, and HISS is a double range-separated hybrid. An even number of electrons was relaxed without spin, and then tested for a lower magnetic state in r²SCAN, but in the hybrids only at saddles with a narrow gap. \"HSE06, relaxed\" is no single point, but has each structure converged again in HSE06. At each charge DFT relaxed starting structures about the site, and for a full shell that stayed there a learned potential proposed more. The lowest form at the site was taken, which needn't be the lowest in the cell. Where hops were searched, it then settled, step by step, into any lower minimum that it reaches with its electrons kept, either over less than 0.2 eV or, if that minimum is no hop away, by a way no higher than its lowest hop. Values are for the settled form unless they say otherwise. A vacancy lies at that O site of the perfect film which is left over when all O are matched to those by the least movement, so it can move while trapped electrons stay on some of the same metals. An ionised one often settles at another site, and its main level then includes that move. Annealing, which wasn't done, would let an ionised one find lower sites and the glass close up further about it, and so raise its levels. Where no other start held two electrons, some moved metals or an O by 1 to 3 Å to make room for them, and how fast such a form arises is unknown. A formation energy has the Fermi level at the conduction edge, counts O from ½O₂ and H from ½H₂ at rest, and has Kumagai and Oba's correction for a charge's images. A level (q/q′) is the Fermi level at which those charges tie. Levels are counted from the same method's conduction edge in the perfect cell, with its atoms at rest, so a negative one is in the gap and a positive one in the band. That edge is at Γ, from a 2×2×2 mesh. Electrons that spread over more than a quarter of the atoms are the band's, and give no value. Atoms' shares and charges, lengths and harmonic wavenumbers are r²SCAN's. A free energy adds the ideal gas and three modes for each atom that comes or goes, and no other change in the film's vibrations or edges. To see whether the glass itself had relaxed, each full shell's form was undone, with any missing O put back in the best of up to 25 holes. A form one hop away wasn't, and may include such a gain. It's the end of one of the lowest few hops, and others may end lower. A metal counts as bonded to O and to H within 2.65 and 2.45 Å for In, 2.35 and 2.2 Å for Ga and 2.65 and 2.45 Å for Mg. A bond to O is broken or made if it passes that by 0.15 Å on both sides. Coordinates are in Å from the O, the vacant site, the H or the middle of two H.", "film's_making": "The film is modelled by 6 cubic and periodic cells of 154 atoms, with no surface and no hydrogen of their own. They're fully oxidised (In at +3, Ga at +3, Mg at +2), so no cation dopes them, and they have no carriers. A learned potential cooled each from a melt, at 30 K/ps from 1,900 to 700 K, at no pressure. Its cations began mixed at random, and cells so small can't show whether they would separate. r²SCAN relaxed the cells to zero pressure, though a cube keeps a shear stress, mostly of 1 to 2 GPa, and aged them: it put a vacancy (neutral, and +2) or a proton at each O, or a hydride beside each metal atom, relaxed, undid that and relaxed again, and kept forms that were over 0.04 eV lower with no O–O or metal–metal bond. A wider search can still find lower ones. A sputtered or ALD film isn't made so, and its structure may differ.", "known_errors": "A random sample of defects was repeated, across some tens of amorphous oxides of In or Sn with various other cations. At the same structures, 34 r²SCAN levels differed in VASP by 0.03 eV, and 70 formation energies by 0.05 (root mean squares; 2 and 4% of the gap). From each method's conduction edge, 136 levels lay on average 0.53 eV higher in r²SCAN than in the RPA with G₀W₀'s edge, and 0.38 higher in HSE06 (20 and 14% of G₀W₀'s gap). DD-PBE0's and HISS's differed from the RPA's by 2 and 4% of it (root mean squares), though their gaps are 19 and 23% wider. None of those was a one-electron level, or that of a hydroxyl's own search. The following tests are of the same methods in amorphous In–Ga–Zn oxides, and not in this film. At 34 sites r²SCAN's search was repeated with twice the effort and another seed. Of their 60 forms, 49 kept their energy within 0.05 eV. Seven came out lower, by up to 0.4 eV (about 30% of r²SCAN's gap), and four higher, by up to 0.75. Forms in five compositions were relaxed again in cells eight times as large, in r²SCAN at the lower cutoff and with no new search. Some bare vacancies then gave their electrons to the band, and fell by 0.4 to 1.5 eV (30% of r²SCAN's gap or more), so the small cell can hold forms that a film wouldn't. They were all three neutral ones whose filled level lay within 0.3 eV of the conduction edge, three of 13 from there to 0.7, and seven of nine at +1 within 0.6, but none of 13 deeper forms. With electrons kept at the defect, 39 levels moved by 0.05 eV (root mean square; 4% of that gap), and 81 formation energies by 0.06, but 20 others, in which more than five atoms move over 0.5 Å, by 0.18 (15%). Where the ionised vacancy barely stays at its site, how far it settles depends on the search. ", "lab_check": "Nothing that this method gives for defects in this film has been checked against measurements. Against six measured amorphous oxides with Sn or Mg, HSE06's gaps were on average 31% too narrow, and HISS's and DD-PBE0's 12 and 15% off (root mean squares). What follows is of the same method in oxides of In, Ga and Zn alone. We found no measured thermodynamic level or formation energy of this defect in an amorphous film, so those and their trends with composition are unchecked. In crystalline ZnO, each method makes the vacancy deep, with no stable +1 charge, as is observed. Its filled level's depth there was 32% (1.0 eV) less than its absorption peak's energy in HSE06, which misses our bar of 0.8 eV, and 9 to 11% less in DD-PBE0 and HISS. With no bar set, 53 neutral vacancies' filled levels in amorphous InGaZnO₄ were compared with the mean optical depths of states in two sorts of transistor, which were put down to vacancies only by comparison with DFT. On average HSE06's were 17 and 31% too shallow, DD-PBE0's 36 and 13% too deep, and HISS's within 15%. HSE06's gap of amorphous InGaZnO₄ is 21% under measured ones, and DD-PBE0's and HISS's are 8 to 9% over.", "cell": {"atoms": "In22 Ga22 Mg22 O88", "side_Å": 12.33, "film's_density_g/cm³": 5.2}, "site": "cell 2, site 153 (Ga2Mg), an O that was chosen at random, apart from its cell's others", "that_O_in_the_perfect_film": {"its_metals_(and_how_many_O_each_has)": "Ga at 1.82 Å (4 O), Ga at 1.83 Å (4 O), Mg at 2.03 Å (4 O)", "Bader_charge_e": -1.4, "electron's_potential_energy_over_the_mean_at_O_eV": -0.89, "atoms_within_3.5_Å_xyz": "O 0.00 0.00 0.00; Ga 1.37 0.25 -1.18; Ga 0.01 -1.73 0.58; Mg -1.71 0.84 -0.70; Mg 1.24 0.18 2.53; O 0.67 -0.51 -2.70; O -0.75 0.22 2.82; O 1.06 -1.86 2.11; O 1.96 1.95 -1.29; O -1.64 -2.31 1.16; O -1.92 2.43 0.54; O 3.08 -0.47 -0.65; O 0.55 -3.12 -0.45; O 1.34 2.17 2.01; In -0.84 2.27 2.32; O -3.13 -0.80 -0.99"}, "cell's_gap_eV": {"r²SCAN": 2.02, "HSE06": 3.05, "DD-PBE0": 4.24, "HISS": 4.02, "HSE06, relaxed": 3.1}, "calculated_static_permittivity_in_the_correction": 12.0, "charges": [{"charge": "+2", "starting_structures": "29, of which 8 went to another place or bonding", "film's_change": {"furthest_move": "Ga by 1.77 Å", "move_over_0.5_Å": "2 Ga, 4 Mg, 3 In and 7 O", "bonds_broken": "3 In–O, 1 Ga–O and 5 Mg–O", "bonds_made": "3 Ga–O and 7 Mg–O"}, "atoms_within_3.5_Å_xyz": "Ga 0.18 1.20 -2.06; Mg -2.36 0.42 -0.23; O -1.70 -1.44 0.98; Ga -0.14 -2.44 0.96; O -1.59 1.17 -1.89; O 1.67 1.90 -1.22; Mg 1.31 0.13 2.59; O 0.63 -0.39 -2.90; O -1.95 2.30 0.57; O 0.67 -3.03 -0.51; O 1.06 -1.90 2.27; O 1.32 2.08 2.06; In -0.82 2.46 2.26; O -0.69 0.53 3.34; O 3.34 -0.68 -0.79", "formation_energy_eV": {"r²SCAN": 5.39, "HSE06": 5.55, "DD-PBE0": 6.62, "HISS": 6.71, "HSE06, relaxed": 5.58}, "of_which_the_images'_correction_in_r²SCAN_eV": 0.4, "a_lower_form_one_hop_away": {"hop": "the vacancy moves", "barrier_in_r²SCAN_eV": 0.44, "formation_energy_eV": {"r²SCAN": 3.96, "HSE06": 4.14, "DD-PBE0": 5.18, "HISS": 5.19, "HSE06, relaxed": 4.19}}}, {"charge": "+1", "starting_structures": "4, of which 1 gave electrons to the conduction band", "trapped_electrons": "weren't traced to particular atoms", "film's_change": {"furthest_move": "Mg by 2.02 Å", "move_over_0.5_Å": "1 Mg and 2 O", "bonds_broken": "1 In–O and 2 Mg–O", "bonds_made": "2 Mg–O"}, "formation_energy_eV": {"r²SCAN": 5.19, "HSE06": 5.36, "DD-PBE0": 5.97, "HISS": 6.19, "HSE06, relaxed": 5.36}, "of_which_the_images'_correction_in_r²SCAN_eV": 0.1}, {"charge": "0", "starting_structures": "31, of which 2 gave electrons to the conduction band", "trapped_electrons": {"of_the_highest_filled_level": "Ga with 3 O has 18% (and gains 0.65 e), Ga with 3 O has 16% (and gains 0.59 e)", "closest_of_those_metals": "Ga–Ga at 2.41 Å, against 2.98 in the perfect film"}, "film's_change": {"furthest_move": "Mg by 2.00 Å", "move_over_0.5_Å": "1 Mg and 2 O", "bonds_broken": "1 In–O and 2 Mg–O", "bonds_made": "2 Mg–O"}, "atoms_within_3.5_Å_xyz": "Ga 1.16 0.05 -0.85; Ga 0.07 -1.63 0.48; O 1.31 1.89 -1.08; O 0.67 -0.50 -2.59; O -0.76 0.26 2.61; Mg -0.61 2.44 -1.24; Mg 1.23 0.14 2.59; O -1.61 -2.28 1.04; O 1.01 -1.88 2.14; O 3.05 -0.38 -0.60; O -1.67 2.73 0.40; O 1.38 2.13 2.03; O 0.54 -3.21 -0.41; In -0.77 2.35 2.26", "trapped_electrons'_Kohn–Sham_level_eV": {"r²SCAN": -1.86, "HSE06": -2.58, "DD-PBE0": -3.67, "HISS": -3.29, "HSE06, relaxed": -2.61}, "formation_energy_eV": {"r²SCAN": 3.48, "HSE06": 3.33, "DD-PBE0": 3.4, "HISS": 3.65, "HSE06, relaxed": 3.31}}], "level_(+2/0)_from_the_conduction_edge_eV": {"r²SCAN": -0.95, "HSE06": -1.11, "DD-PBE0": -1.61, "HISS": -1.53, "HSE06, relaxed": -1.14}, "that_level_with_the_lower_forms_one_hop_away_eV": {"r²SCAN": -0.24, "HSE06": -0.41, "DD-PBE0": -0.89, "HISS": -0.77, "HSE06, relaxed": -0.44}, "stable_charge_at_the_conduction_edge,_before_any_hop": {"r²SCAN": "0", "HSE06": "0", "DD-PBE0": "0", "HISS": "0", "HSE06, relaxed": "0"}, "those_methods_agree_on_it": true, "levels_with_every_charge_at_the_chosen_site_eV": {"(+2/+1)": {"r²SCAN": -0.2, "HSE06": -0.19, "DD-PBE0": -0.65, "HISS": -0.52, "HSE06, relaxed": -0.22}, "(+1/0)": {"r²SCAN": -1.71, "HSE06": -2.03, "DD-PBE0": -2.57, "HISS": -2.54, "HSE06, relaxed": -2.05}}, "correlation_energy_U_there,_the_second_electron's_level_less_the_first's_eV": {"r²SCAN": -1.51, "HSE06": -1.85, "DD-PBE0": -1.91, "HISS": -2.02, "HSE06, relaxed": -1.82}, "notes": ["At charge +2, the film doesn't go back once the defect is undone, but in r²SCAN stays 0.42 eV over where it began.", "At charge +1, the program warns of unconfirmed_state in relaxed HSE06.", "At charge 0, the film doesn't go back once the defect is undone, but in r²SCAN stays 0.10 eV over where it began."], "note_on_the_runs": "A run of rough relaxations has up to four, with the time of all and the steps of the longest.", "run_times": ["rough r²SCAN relaxations of a search, in our DFT code, 44 runs (153 to 154 atoms): 49 to 1,950 s each on 4 vCPUs (AMD EPYC, Intel Xeon).", "relaxations with a learned potential, and not DFT, 2 runs (153 atoms): 5 to 8 s each on one shared H100.", "r²SCAN relaxation and single point, in our DFT code, 6 runs (153 to 154 atoms): 121 to 464 s each on 8 vCPUs (AMD EPYC, Intel Xeon).", "single points in HSE06, DD-PBE0, HISS, with the search for lower states, in our DFT code, 4 runs (153 to 154 atoms): 40 to 129 s each on one H100.", "HSE06 relaxation and single point, in our DFT code, 4 runs (153 to 154 atoms): 25 to 65 s each on one H100.", "the molecule O₂ in each method, in our DFT code (2 atoms): 476 s on 8 vCPUs (Intel Xeon).", "r²SCAN force constants by finite differences, in our DFT code (154 atoms): 126 s on 8 vCPUs (AMD EPYC).", "single points in r²SCAN, HSE06, DD-PBE0, HISS, with the search for lower states, in our DFT code (154 atoms): 100 s on one H100.", "single points in HSE06, with the search for lower states, in our DFT code (154 atoms): 32 s on one H100."]}